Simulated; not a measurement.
{"formula": "SrScZn17", "space_group": "R3m", "property": "electric field gradients and quadrupole couplings", "method": {"name": "r²SCAN", "program": "dft", "known_error": "In our tests on 74 crystals, 83 quadrupole couplings of various elements lay typically 10% from the measured ones, and within 25% four times in five, though small ones can be far off."}, "notes": ["The gradients are for atoms at rest. Vzz is the tensor's principal value of largest size. A coupling is the size of eQVzz/h, for the isotope's tabulated quadrupole moment Q (Stone, IAEA, INDC(NDS)-0833, 2021). A site's number counts its element's sites in the structure's order."], "caution": "Some of these results are doubtful; see the notes after them.", "values": {"sites": {"Sr": {"Vzz_1e21_V_per_m2": -0.06, "asymmetry": 0.0, "isotope": "87Sr", "quadrupole_coupling_size_MHz": 0.435, "highest_NQR_line_MHz": 0.073}, "Sc": {"Vzz_1e21_V_per_m2": -0.41, "asymmetry": 0.0, "Vzz_axis": "along c (towards a neighbouring Zn)", "isotope": "45Sc", "quadrupole_coupling_size_MHz": 2.21, "highest_NQR_line_MHz": 0.473}, "Zn1": {"Vzz_1e21_V_per_m2": -2.82, "asymmetry": 0.0, "isotope": "67Zn", "quadrupole_coupling_size_MHz": 8.31, "highest_NQR_line_MHz": 2.49}, "Zn2": {"Vzz_1e21_V_per_m2": -2.05, "asymmetry": 0.0, "isotope": "67Zn", "quadrupole_coupling_size_MHz": 6.04, "highest_NQR_line_MHz": 1.81}, "Zn3": {"Vzz_1e21_V_per_m2": 1.4, "asymmetry": 0.7, "isotope": "67Zn", "quadrupole_coupling_size_MHz": 4.14, "highest_NQR_line_MHz": 1.15}, "Zn4": {"Vzz_1e21_V_per_m2": -1.4, "asymmetry": 0.12, "isotope": "67Zn", "quadrupole_coupling_size_MHz": 4.12, "highest_NQR_line_MHz": 1.23}, "Zn5": {"Vzz_1e21_V_per_m2": -1.37, "asymmetry": 0.68, "isotope": "67Zn", "quadrupole_coupling_size_MHz": 4.04, "highest_NQR_line_MHz": 1.13}, "Zn6": {"Vzz_1e21_V_per_m2": -2.85, "asymmetry": 0.99, "isotope": "67Zn", "quadrupole_coupling_size_MHz": 8.41, "highest_NQR_line_MHz": 2.23}}}, "structure": {"cell": {"a": 8.898, "c": 13.008}, "sites": [["Sr", "3a", 0, 0, 0.001], ["Sc", "3a", 0, 0, 0.3299], ["Zn", "3a", 0, 0, 0.5584], ["Zn", "3a", 0, 0, 0.7572], ["Zn", "9b", 0.1671, 0.8329, 0.1493], ["Zn", "9b", 0.1684, 0.8316, 0.4971], ["Zn", "9b", 0.1745, 0.8255, 0.8438], ["Zn", "18c", 0.0395, 0.369, 0.3299]], "relaxed_in": "r²SCAN", "starting_structure": "a calculated one from the Alexandria database"}, "ground_state": {"method": "r²SCAN", "program": "dft", "energy_above_hull_meV_per_atom": 50, "magnetic_order": "none"}, "notes_on_the_results": {"notes": ["At Sr, Zn1, Zn2, Zn3, Zn4, Zn5 and Zn6, a coarser mesh of k-points may change the gradient by up to a quarter, or by 0.04 × 10²¹ V/m² where it is small.", "Where the asymmetry is near 1, Vzz's sign and axis say little."]}, "run_times": {"this_property": ["r²SCAN single point with electric field gradients, 2 runs (19 atoms): 48 s (400 k-points) and 59 s (686 k-points) on 16 vCPUs (Intel Xeon)."]}}